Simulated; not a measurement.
{"formula": "Ag2HgGeTeSe3", "space_group": "Cm", "property": "lattice thermal conductivity", "of": {"temperature_K": 300}, "method": {"name": "the phonons' Boltzmann equation with three-phonon, four-phonon and isotope scattering but none by electrons, and wave-like tunnelling between branches, on forces from r²SCAN+rVV10", "program": "The DFT code, phono3py 4.13 and FourPhonon 1.3, with our own scripts for the force constants", "known_error": "In our tests near 300 K, some in PBEsol, crystals that were too anharmonic for this method or had imaginary modes came out at 0.3 to 4 times the measured value."}, "notes": ["Te and Se are ordered here on sites with like surroundings, over which a real sample may mix them at random. The conductivity is the ordered model's. Scattering by disorder is left out, so the disordered alloy's may be several times lower, above all where it mixes unlike masses.", "The supercells' electrons are smeared by 0.2 eV, which weakens any anomaly that comes from the Fermi surface.", "Wavevectors q are in the reciprocal axes of the conventional cell.", "The values leave out spin–orbit coupling.", "The remaining notes are on the crystal's structure and ground state.", "r²SCAN+rVV10 puts Cu's and Ag's filled d levels too high, so such a compound's gap is typically 0.6 to 1.1 eV too narrow, and can close."], "caution": "Some of these results are doubtful; see the notes after them.", "values": {"conductivity_W_per_m_K": null}, "structure": {"cell": {"a": 8.58, "b": 8.348, "c": 7.34, "beta": 124.38}, "sites": [["Ag", "4b", 0, 0.2219, 0], ["Hg", "2a", 0.4382, 0, 0.4843], ["Ge", "2a", 0.9499, 0, 0.4815], ["Te", "2a", 0.3164, 0, 0.7618], ["Se", "2a", 0.8292, 0, 0.7017], ["Se", "4b", 0.3602, 0.2722, 0.2441]], "relaxed_in": "r²SCAN+rVV10", "starting_structure": "a calculated one from the Open Quantum Materials Database"}, "ground_state": {"method": "r²SCAN+rVV10", "program": "dft", "energy_above_hull_meV_per_atom": 30, "magnetic_order": "none"}, "notes_on_the_results": {"notes": ["The conductivity isn't settled, since at 300 K the calculated widths of its phonons are on average 32.8% of their frequencies, counting none as over 100%, and we trust this perturbation theory only up to 8%. Without four-phonon scattering, whose calculated rates are unsure once they are so high, the mean width would be 16.8%. The fitted force constants give no imaginary phonon.", "The solution itself came to 0.29 W/(m K), as a mean over directions. That and the figures below may be far off, and count as no values. In our tests, crystals that were too anharmonic mostly came out at 0.4 to 0.9 times their measured conductivities, but CuI at 4 times. The force constants were fitted to the forces in 178 randomly displaced supercells, without the long-range forces of Born charges, which need a gap.", "By direction, the solution came to 0.26 W/(m K) along a, 0.31 along b and 0.26 along c, and its principal values are 0.25, 0.30 and 0.31. The lowest lies 25° from a.", "In r²SCAN+rVV10 the crystal has no gap, or one of under 0.1 eV. Heat that electrons carry, which is most of a good metal's, is left out, and so is their scattering of phonons. In our test, InAs, InSb and black phosphorus, whose calculated gaps are under 0.1 eV, came within 13% of their measured conductivities. Cu, TiC and θ-TaN came within 15% of the lattice's part in published calculations that have that scattering, but W was 4 times as high. Al was about 2 to 3.5 times as high as published even without it. TiN, HfN, TaC and NbC, which were checked for their high values, were 4 to 9 times as high as published lattice parts.", "The heat capacity is 1.47 MJ/(m³ K). In displacements as large as classical thermal motion's, the cubic forces are 25% of the harmonic ones. The strongest bonds set that figure, which says little of a loosely held atom. Over all the modes, most of which carry little heat, the phonons' widths are on average 32.8% of their frequencies, and would be 16.8% without four-phonon scattering. Four-phonon collisions make 42% of the scattering of those that carry the heat.", "Half of the heat is carried by phonons below 49 cm⁻¹, and nine tenths below 141, in a spectrum that reaches 275 and whose widest gap runs from 187 to 228. Half is carried by free paths of over 0.52 nm, in modes that hold 3.4% of the heat capacity. Half is carried by phonons that are faster than 0.90 km/s, and half by those that live longer than 0.56 ps. These medians follow whichever modes still carry the heat, so more scattering can raise them.", "By frequency, in steps of 25 cm⁻¹ from zero, the shares of the heat are 30, 21, 26, 10, 2, 2, 3, 1, 0 and 4%, with 2% above 250. By branch, counted from the lowest at each wavevector, the first 6 carry 2, 13, 15, 5, 4 and 6%, and the other 18 together 54%.", "These are the 8 modes with the largest shares of the heat on this mesh of 1,458 wavevectors, each with its number of equivalent wavevectors, its frequency, speed and lifetime, and their joint share: branch 2 at q = (0, 0, 1/9), ×2, 9 cm⁻¹, 1.4 km/s, 7.7 ps, 1.9%; branch 2 at q = (0, 1/9, 1/9), ×4, 10 cm⁻¹, 1.3 km/s, 3.5 ps, 1.1%; branch 2 at q = (1/9, 1/9, 0), ×4, 9 cm⁻¹, 1.4 km/s, 3.0 ps, 1.1%; branch 3 at q = (2/9, 0, −1/9), ×2, 13 cm⁻¹, 1.4 km/s, 4.6 ps, 0.8%; branch 3 at q = (2/9, 0, 0), ×2, 12 cm⁻¹, 1.1 km/s, 6.2 ps, 0.6%; branch 2 at q = (0, 2/9, 1/9), ×4, 12 cm⁻¹, 1.0 km/s, 3.7 ps, 0.6%; branch 3 at q = (2/9, 0, −2/9), ×2, 13 cm⁻¹, 1.1 km/s, 5.8 ps, 0.5%; branch 2 at q = (1/9, 2/9, −1/9), ×4, 14 cm⁻¹, 1.5 km/s, 1.4 ps, 0.5%. The modes nearest Γ also stand for the longer waves that the mesh misses, so their shares, and those of the lowest frequencies, depend on the mesh. The four-phonon rates are sampled at random, so the lifetime and share of a mode that is scattered mostly that way can be far off.", "It would be 21% higher without four-phonon scattering, the same with one isotope of each element, and the same by relaxation times, which treat every collision as resisting the flow. Tunnelling between modes gives 85% of it, or 0.24 W/(m K), which is left out of the shares of the heat above. In grains of 100 nm, whose walls scatter every phonon, it is 0.29 W/(m K), or 100% as much. Of the heat in those grains, tunnelling aside, half is carried below 49 cm⁻¹ and nine tenths below 142, and the lowest three branches carry 30%. With the bulk crystal's tunnelling, the conductivity within such a grain is 0.26 W/(m K) along a, 0.31 along b and 0.26 along c. Tunnelling isn't calculated again for the mean values without four-phonon scattering, with one isotope of each element and in grains, but is held at 0.24 W/(m K).", "By the fitted force constants, the lowest optical mode at Γ is 6 cm⁻¹, moving the atoms mostly along b, with 40% of its kinetic energy on Hg, 36% on Ag, 12% on Se and 11% on Te; and the lowest mode of the waves that double the cell, at q = (1/2, 1/2, 1/2), is 6 cm⁻¹, with 47% of its kinetic energy on Ag, 26% on Hg, 14% on Te and 13% on Se. Under 40 cm⁻¹ the fit can be off by tens of cm⁻¹, and can hide a weak instability.", "At 300 K its phonons are strongly damped. Heat then also shifts their frequencies, which is left out, and can change the value by a third or more.", "In its harmonic spectrum, by frozen waves, a mode at Γ or on the zone's boundary is too soft, beside the calculation's noise, to be sure of its frequency or that it's real.", "The remaining notes are on the crystal's structure and ground state.", "The crystal's relaxation moved far from the starting structure."]}, "run_times": {"this_property": ["Drawing of randomly displaced supercells: 2 s on 4 vCPUs (AMD EPYC).", "r²SCAN+rVV10 single point, 182 runs: from 15 s (24 atoms, 32 k-points) to 1.9 min (40 atoms, 60 k-points) on 16 vCPUs, summing to 1.7 h.", "phono3py and FourPhonon, phonon Boltzmann transport with three-phonon scattering and randomly sampled four-phonon processes, after a fit of force constants to given forces (8 atoms, 1,458 three-phonon q-points): 5.8 min on 16 vCPUs (Intel Xeon).", "Together these used 29 vCPU-hours."]}}